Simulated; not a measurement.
{"formula": "Sr7CaCo3Fe5O24", "space_group": "Cm", "property": "band gap", "method": {"name": "HSE06, without phonons or spin–orbit coupling", "program": "dft", "known_error": "In our tests HSE06 and r²SCAN disagreed on which magnets are half-metals, as on Co₂MnSi and Co₂FeSi, and we have no test of one spin's gap against measurement."}, "notes": ["HSE06 exaggerates a metal's splitting of the spins, and can make a half-metal of one that really has no such gap, or no moments.", "The calculation keeps the crystal's symmetry, so it could miss a gap that needs orbitals or charges to order, or atoms to pair.", "The remaining notes are on the crystal's structure and ground state.", "r²SCAN+U can choose the wrong magnetic order, or give one to a crystal that really has none."], "caution": "The crystal's structure or ground state is in some doubt; see the notes after the results.", "structure": {"cell": {"a": 10.854, "b": 10.851, "c": 7.692, "beta": 89.98}, "sites": [["Sr", "2a", -0.0051, 0, -0.0001], ["Sr", "2a", -0.0053, 0, 0.4975], ["Sr", "2a", 0.5, 0, 0], ["Sr", "4b", 0.2479, 0.2522, 0.4976], ["Sr", "4b", 0.2475, 0.2526, 0], ["Ca", "2a", 0.5068, 0, 0.4968], ["Co", "2a", 0.2487, 0, 0.2493], ["Co", "4b", 0.4976, 0.2492, 0.2496], ["Fe", "2a", 0.2484, 0, 0.7472], ["Fe", "2a", 0.7471, 0, 0.2495], ["Fe", "2a", 0.7471, 0, 0.7484], ["Fe", "4b", 0.4975, 0.249, 0.748], ["O", "2a", 0.2471, 0, 0.0159], ["O", "2a", 0.2502, 0, 0.482], ["O", "2a", 0.746, 0, 0.5011], ["O", "2a", 0.7456, 0, -0.0031], ["O", "4b", 0.1242, 0.3797, 0.254], ["O", "4b", 0.1221, 0.3775, 0.745], ["O", "4b", 0.115, 0.1329, 0.2502], ["O", "4b", 0.125, 0.1232, 0.7469], ["O", "4b", 0.3712, 0.122, 0.7481], ["O", "4b", 0.3713, 0.3757, 0.749], ["O", "4b", 0.3809, 0.1313, 0.2495], ["O", "4b", 0.3687, 0.3779, 0.2484], ["O", "4b", 0.4987, 0.2493, -0.0116], ["O", "4b", 0.4968, 0.247, 0.5087]], "relaxed_in": "r²SCAN+U (U = 2.3 eV on Co and 2.5 eV on Fe)", "starting_structure": "a calculated one from the Materials Project"}, "values": {"band_gap_eV": 0.0, "gap_of_one_spin_eV": 1.69, "sizes_of_the_largest_moments_within_atomic_spheres_μB": {"Fe": 3.51, "Co": 2.66, "O": 0.21}}, "ground_state": {"method": "r²SCAN+U", "program": "dft", "energy_above_hull_meV_per_atom": 33, "band_gap_eV": 0.0, "magnetic_order": "ferromagnetic"}, "notes_on_the_results": {"notes": ["It is a half-metal in HSE06: the minority spin has a gap of 1.69 eV, with the Fermi level about 0.6 eV above the gap's lower edge.", "In r²SCAN+U it isn't a half-metal.", "The remaining notes are on the crystal's structure and ground state.", "The crystal comes out as a metal with its U, which suits insulators: a U favours moments, and an order of charges or orbitals that would open a gap can be missed."]}, "run_times": {"this_property": ["HSE06 single point with band energies, 2 runs (40 atoms, 32 k-points, bands at 6 k-points, spin-polarised): 3.1 to 3.6 min each on 32 vCPUs (AMD EPYC).", "PBEsol+U single point, 7 runs (40 atoms, 8 k-points, spin-polarised): 30 to 59 s each on 4 vCPUs (AMD EPYC), summing to 4.7 min.", "PBEsol+U search for the lowest filling of the orbitals (40 atoms, 8 k-points, spin-polarised, light settings): 4.0 min on 16 vCPUs (AMD EPYC).", "Together these used 5.0 vCPU-hours."]}}